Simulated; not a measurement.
{"formula": "HfIrZn11", "space_group": "C2/m", "property": "electric field gradients and quadrupole couplings", "method": {"name": "r²SCAN", "program": "dft", "known_error": "These runs use's own PAW data, which differ from the ground state's."}, "notes": ["The gradients are for atoms at rest. Vzz is the tensor's principal value of largest size. A coupling is the size of eQVzz/h, for the isotope's tabulated quadrupole moment Q (Stone, IAEA, INDC(NDS)-0833, 2021). A site's number counts its element's sites in the structure's order.", "Spin–orbit coupling is left out, which can move the gradients at and beside Hf and Ir. In our tests it moved some heavy elements' by next to nothing, and Bi's in Bi₂Se₃ by over half.", "At Hf, Zn1, Zn2, Zn3 and Zn4, a coarser mesh of k-points may change the gradient by up to a quarter, or by 0.04 × 10²¹ V/m² where it is small."], "caution": "Some of these results are doubtful; see the notes after them.", "structure": {"cell": {"a": 5.056, "b": 12.373, "c": 6.515, "beta": 111.3}, "sites": [["Hf", "2a", 0, 0, 0], ["Ir", "2c", 0, 0, 0.5], ["Zn", "2d", 0, 0.5, 0.5], ["Zn", "4e", 0.25, 0.25, 0], ["Zn", "8j", 0.1012, 0.3944, 0.2084], ["Zn", "8j", 0.1594, 0.1743, 0.3508]], "relaxed_in": "r²SCAN", "starting_structure": "a calculated one from the Alexandria database"}, "values": {"sites": {"Hf": {"Vzz_1e21_V_per_m2": -9.14, "asymmetry": 0.71, "isotope": "177Hf", "quadrupole_coupling_size_MHz": 745, "highest_NQR_line_MHz": 151}, "Ir": {"Vzz_1e21_V_per_m2": -4.22, "asymmetry": 0.99, "isotope": "191Ir", "quadrupole_coupling_size_MHz": 83.3, "highest_NQR_line_MHz": 47.9}, "Zn1": {"Vzz_1e21_V_per_m2": -8.97, "asymmetry": 0.5, "isotope": "67Zn", "quadrupole_coupling_size_MHz": 26.5, "highest_NQR_line_MHz": 7.6}, "Zn2": {"Vzz_1e21_V_per_m2": 1.3, "asymmetry": 0.6, "isotope": "67Zn", "quadrupole_coupling_size_MHz": 3.83, "highest_NQR_line_MHz": 1.08}, "Zn3": {"Vzz_1e21_V_per_m2": -5.17, "asymmetry": 0.64, "isotope": "67Zn", "quadrupole_coupling_size_MHz": 15.2, "highest_NQR_line_MHz": 4.28}, "Zn4": {"Vzz_1e21_V_per_m2": 4.78, "asymmetry": 0.97, "isotope": "67Zn", "quadrupole_coupling_size_MHz": 14.1, "highest_NQR_line_MHz": 3.74}}}, "ground_state": {"method": "r²SCAN", "program": "dft", "energy_above_hull_meV_per_atom": 72, "magnetic_order": "none"}, "notes_on_the_results": {"notes": ["By Löwdin's projections in the DFT code, Ir's d orbitals hold 8.58 electrons, and dxy + dx²−y² − (dxz + dyz)/2 − dz² is −0.01, with z along the axis of Vzz. These counts move charge from anions to cations, so they compare only between sites with like neighbours, and to about 0.03 electron. A positive imbalance makes Vzz more positive, but uneven p orbitals, which aren't counted, often outweigh it.", "The gradient at Ir is less sure than the known error says.", "Where the asymmetry is near 1, Vzz's sign and axis say little."]}, "run_times": {"this_property": ["r²SCAN single point with electric field gradients (13 atoms, 1,120 k-points): 62 s on 16 vCPUs (Intel Xeon).", "r²SCAN single point with electric field gradients on a coarser k-mesh as a check (13 atoms, 450 k-points): 1.9 min on 4 vCPUs (Intel Xeon).", "r²SCAN single point (13 atoms, 450 k-points): 21 s on 16 vCPUs (AMD EPYC).", "Together these used 30 vCPU-minutes."]}}